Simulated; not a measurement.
{"formula": "CrPS4", "space_group": "C2/m", "property": "relaxed structure and formation energy", "method": {"name": "r²SCAN+rVV10", "program": "dft", "known_error": "On layered crystals in our tests, it missed measured formation enthalpies by 0.08 eV per atom and volumes by 1.9% on average. Its competing phases and elements may have used any of our builds. Put on one zero, their energies agreed within 0.13 meV per atom in nine of ten, but about one magnetic run in fifty ended in another state."}, "notes": ["A learned potential took the relaxation's first steps, and DFT finished it. No distortion of lower symmetry was looked for, except any that an order of spins or orbitals brings, so the crystal may be unstable against one.", "The hull is built from a list of measured and predicted phases of these elements, in the same method. Most of those were relaxed by a learned potential and then loosely by DFT, which in a few left the potential's cell as it was.", "In our tests the cohesive energies of 22 transition metals missed by 0.4 eV per atom on average, and a compound carries its elements' errors in proportion.", "A label such as S1 counts that element's sites, in the structure's order.", "A crystal with this formula and space group has been made, but this one began from another, predicted structure, and needn't have the same arrangement of atoms.", "Its gap is called direct or indirect in the zone of the magnetic cell, which is twice as large as the crystal's primitive cell and folds its bands.", "r²SCAN+rVV10 can choose the wrong magnetic order, or give one to a crystal that really has none."], "caution": "Some of these results are doubtful; see the notes after them.", "structure": {"cell": {"a": 12.654, "b": 3.284, "c": 5.821, "beta": 115.23}, "sites": [["Cr", "2a", 0, 0, 0], ["P", "2d", 0, 0.5, 0.5], ["S", "4i", 0.1145, 0, 0.7699], ["S", "4i", 0.3872, 0, 0.7042]], "relaxed_in": "r²SCAN+rVV10", "before_relaxation": {"source": "a calculated one from the Alexandria database", "space_group": "C2/m", "cell": {"a": 13.94, "b": 3.285, "c": 5.874, "beta": 114.07}, "sites": [["Cr", "2a", 0, 0, 0], ["P", "2d", 0, 0.5, 0.5], ["S", "4i", 0.1028, 0, 0.7634], ["S", "4i", 0.3988, 0, 0.7181]]}}, "values": {"formation_energy_eV_per_atom": -0.524, "energy_above_hull_meV_per_atom": 100, "cohesive_energy_eV_per_atom": 3.79, "band_gap_eV": 0.3, "gap_is_direct": true, "least_direct_gap_eV": 0.3, "density_g_per_cm3": 3.21, "volume_Å3_per_atom": 18.23, "magnetic_order": "antiferromagnetic", "kind_of_order_is_decided_in_this_method": true, "net_moment_μB_per_formula_unit": 0.0, "dimensions_of_bonding": 2, "is_polar": false, "nearest_neighbours_Å": {"P–S": 2.21, "Cr–S": 2.36}, "neighbours": {"Cr": "6 S (2 at 2.36 and 4 at 2.37 Å) [CrS₆ octahedron, angles 85 to 95°]", "P": "6 S (2 at 2.21 and 4 at 2.31 Å)", "S1": "2 P at 2.31 Å and 1 Cr at 2.36 Å", "S2": "1 P at 2.21 Å and 2 Cr at 2.37 Å"}, "shortest_distances_of_other_pairs_Å": {"Cr–Cr": 3.28}, "lowest_mixture_of_other_formulas": [{"formula": "P4S10", "space_group": "P-1", "share_of_atoms": 0.583, "formation_energy_eV_per_atom": -0.209, "structure_is_from": "the Materials Project"}, {"formula": "Cr2S3", "space_group": "R-3", "share_of_atoms": 0.417, "formation_energy_eV_per_atom": -1.059, "structure_is_from": "the Materials Project"}], "energy_above_that_mixture_meV_per_atom": 39}, "measured": ["Measured on CrPS4 (C2): density 2.88 g/cm³ (directly measured density).", "Measured on CrPS4 (C2): optical gap 2.0 eV (few-layer flake, direct-type Tauc plot, charge-transfer edge, differential reflectance Tauc plot).", "Measured on CrPS4 (C2): optical gap 2.0 eV (few-layer flake, absorption edge from linear fit, differential reflectance).", "Measured on CrPS4 (C2): volume 20.16 Å³/atom (diffraction)."], "notes_on_the_results": {"notes": ["Through its 6 S, Cr shares edges with 2 Cr and 4 P. Through its 6 S, P shares edges with 4 Cr and 2 P.", "The strongest bonds, judged by their lengths, form layers, and the shortest contact between those is S–S at 3.63 Å.", "The formation energy is relative to antiferromagnetic bcc Cr, black P (measured enthalpies usually start from red P or else from white P, which lies higher) and orthorhombic S₈.", "The crystal lies 100 meV per atom above another structure of this formula, in space group C2/m too but 11% larger in volume. That structure has a formation energy of −0.625 eV per atom and 20.3 Å³ per atom, and is listed with 12 atoms in its primitive cell. On its own mesh of k-points, that structure's gap is 1.3 eV in r²SCAN+rVV10 (a full calculation may find another magnetic order, and a gap that differs by about 1 eV).", "Calculated moments can open a gap as narrow as this crystal's in one that is really a metal, as r²SCAN's do in TaSe₂, though a real gap may also be wider."]}, "run_times": {"relaxation_and_ground_state": ["The learned potential PET-OMat, first guess at the structure, which DFT may not use (6 atoms): 8 s on 4 vCPUs (AMD EPYC).", "r²SCAN+rVV10 single point, 3 runs (6 atoms): from 8 s (80 k-points, spin-polarised) to 11 s (288 k-points, spin-polarised, light settings) on 4 vCPUs (AMD EPYC), summing to 28 s.", "r²SCAN+rVV10 single point, 13 runs (spin-polarised, light settings): from 4 s (6 atoms, 324 k-points) to 11 s (24 atoms, 72 k-points) on 16 vCPUs (AMD EPYC), summing to 86 s.", "r²SCAN+rVV10 relaxation, 6 runs (spin-polarised): from 14 s (12 atoms, 225 k-points, 6 steps) to 35 s (12 atoms, 120 k-points, 6 steps) on 16 vCPUs (AMD EPYC), summing to 2.0 min.", "r²SCAN+rVV10 single point with band energies, 2 runs (12 atoms, 6×6×6 k-mesh, spin-polarised): 10 s (bands at 22 k-points) and 21 s (bands at 260 k-points) on 16 vCPUs (AMD EPYC).", "Together these used 66 vCPU-minutes."]}}